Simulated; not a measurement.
{"formula": "C6H6N6S", "space_group": "P2_1/c", "property": "relaxed structure and formation energy", "method": {"name": "r²SCAN+rVV10", "program": "dft", "known_error": "On molecular and organic crystals with hydrogen in our tests, none with a Hubbard U, it put 14 formation energies 0.1 eV per atom below their measured enthalpies, and made volumes 5% too small, on average. Its competing phases and elements may have used any of our builds. Put on one zero, their energies agreed within 0.13 meV per atom in nine of ten, but about one magnetic run in fifty ended in another state."}, "notes": ["The hull is built from a list of measured and predicted phases of these elements, in the same method. Most of those were relaxed by a learned potential and then loosely by DFT, which in a few left the potential's cell as it was.", "The formation energy leaves out zero-point energy, which matters with so much hydrogen.", "The cohesive energy is relative to free atoms, and not to free molecules.", "An organic compound can lie far above the hull and still keep, since its bonds change only over high barriers.", "The groups are judged by their atoms' distances, and leave out bonds to metals.", "A label such as C1 counts that element's sites, in the structure's order.", "The formation energy is relative to graphite, H₂ molecules, N₂ molecules and orthorhombic S₈.", "Our list of phases has no other structure of this formula, so none was compared.", "In a crystal of molecules, the gap in r²SCAN+rVV10 was typically 35 to 45% narrower than by G₀W₀ in our tests."], "structure": {"cell": {"a": 13.262, "b": 8.017, "c": 7.517, "beta": 101.63}, "sites": [["C", "4e", 0.0727, 0.0775, 0.315], ["C", "4e", 0.1512, 0.0106, 0.2412], ["C", "4e", 0.2537, 0.7461, 0.1472], ["C", "4e", 0.2766, 0.5802, 0.1818], ["C", "4e", 0.3421, 0.1054, 0.2904], ["C", "4e", 0.365, 0.5025, 0.6385], ["H", "4e", -0.0058, 0.035, 0.2986], ["H", "4e", 0.2253, 0.4762, 0.1846], ["H", "4e", 0.3181, 0.0367, 0.0095], ["H", "4e", 0.3658, 0.2327, 0.2681], ["H", "4e", 0.3857, 0.0635, 0.422], ["H", "4e", 0.4462, 0.0101, 0.1346], ["N", "4e", 0.1091, 0.2128, 0.4139], ["N", "4e", 0.2061, 0.2323, 0.408], ["N", "4e", 0.233, 0.1123, 0.3012], ["N", "4e", 0.3466, 0.6786, 0.6629], ["N", "4e", 0.3802, 0.5636, 0.2169], ["N", "4e", 0.4228, 0.7103, 0.2081], ["S", "4e", 0.1375, 0.6502, 0.5819]], "relaxed_in": "r²SCAN+rVV10", "before_relaxation": {"source": "a measured one from the Crystallography Open Database", "space_group": "P2_1/c", "cell": {"a": 13.402, "b": 8.136, "c": 7.845, "beta": 101.74}, "sites": [["C", "4e", 0.0758, 0.0796, 0.3097], ["C", "4e", 0.1524, 0.0122, 0.2397], ["C", "4e", 0.2518, 0.748, 0.1526], ["C", "4e", 0.2722, 0.5851, 0.1866], ["C", "4e", 0.3427, 0.0988, 0.2903], ["C", "4e", 0.365, 0.5064, 0.6458], ["H", "4e", 0.004, 0.0379, 0.2917], ["H", "4e", 0.2245, 0.504, 0.1837], ["H", "4e", 0.3231, 0.0318, 0.034], ["H", "4e", 0.3678, 0.211, 0.2764], ["H", "4e", 0.381, 0.0555, 0.402], ["H", "4e", 0.4375, 0.0067, 0.1393], ["N", "4e", 0.1128, 0.2113, 0.4064], ["N", "4e", 0.2097, 0.2277, 0.4027], ["N", "4e", 0.2341, 0.1083, 0.2991], ["N", "4e", 0.344, 0.6807, 0.6691], ["N", "4e", 0.3744, 0.5641, 0.2252], ["N", "4e", 0.4186, 0.7082, 0.2162], ["S", "4e", 0.1389, 0.6454, 0.5844]]}}, "values": {"formation_energy_eV_per_atom": 0.151, "energy_above_hull_meV_per_atom": 334, "cohesive_energy_eV_per_atom": 4.7, "band_gap_eV": 3.84, "gap_is_direct": true, "least_direct_gap_eV": 3.84, "density_g_per_cm3": 1.65, "volume_Å3_per_atom": 10.3, "magnetic_order": "none", "covalent_groups_of_non_metals_per_formula_unit": {"C6H6N6S": 1}, "dimensions_of_bonding": 0, "is_polar": false, "nearest_neighbours_Å": {"C–H": 1.08, "N–N": 1.31, "C–N": 1.35, "C–S": 1.73}, "neighbours": {"C1 and C4": "1 H at 1.08 Å, 1 N at 1.35 Å and 1 C at 1.38 Å (N–C–C 108 to 109°)", "C2 and C3": "1 N at 1.36 Å, 1 C at 1.38 Å (N–C–C 104 to 105°) and 1 S at 1.73 to 1.74 Å", "C5 and C6": "2 H at 1.09 Å (108 to 110° apart), 1 N at 1.45 to 1.47 Å and 1 C at 1.51 Å (N–C–C 113 to 114°)", "H1, H2, H3, H4, H5 and H6": "1 C at 1.08 to 1.09 Å", "N1 and N5": "1 N at 1.31 Å and 1 C at 1.35 Å (N–N–C 109°)", "N2 and N6": "2 N at 1.31 to 1.35 Å (107 to 108° apart)", "N3 and N4": "1 N at 1.34 to 1.35 Å and 2 C at 1.36 to 1.47 Å", "S": "2 C at 1.73 and 1.74 Å (101° apart)"}, "lowest_mixture_of_other_formulas": [{"formula": "C3H6N6", "space_group": "P2_1/c", "share_of_atoms": 0.579, "formation_energy_eV_per_atom": -0.23}, {"formula": "C", "share_of_atoms": 0.2}, {"formula": "(NH4)2S5", "space_group": "P2_1/c", "share_of_atoms": 0.158, "formation_energy_eV_per_atom": -0.3, "structure_is_from": "the Materials Project"}, {"formula": "N2", "space_group": "P4_2/mnm", "share_of_atoms": 0.063, "formation_energy_eV_per_atom": -0.047, "structure_is_from": "the Materials Project"}], "energy_above_that_mixture_meV_per_atom": 334}, "measured": ["The calculation began from the structure of COD 7151548 (doi:10.1039/b307693h).", "Measured: volume 11.02 Å³/atom (299 K, diffraction)."], "notes_on_the_results": {"notes": ["DFT reaches this structure both by itself and after a learned potential has taken the relaxation's first steps. No distortion of lower symmetry was looked for, except any that an order of spins or orbitals brings, so the crystal may be unstable against one.", "Its volume ends 7% smaller than in the measured structure from which it began. The calculation leaves out thermal and zero-point expansion.", "The strongest bonds, judged by their lengths, form separate C₆H₆N₆S groups, and the shortest contact between those is H–N at 2.39 Å. Between atoms other than H it is N–N at 3.16 Å.", "No moments survive from a start with parallel spins.", "The band gap is direct, at the zone-boundary point k = (0.5, 0.5, 0). The valence bands are as high at the zone-boundary point k = (0, 0.5, 0), to within 0.01 eV. Here k is in the reciprocal axes of the conventional cell."]}, "run_times": {"relaxation_and_ground_state": ["The learned potential PET-MAD, first guess at the structure, which DFT may not use (76 atoms): 42 s on 4 vCPUs (AMD EPYC).", "r²SCAN+rVV10 single point, 2 runs (76 atoms, 12 k-points, spin-polarised): 17 to 19 s each on 16 vCPUs (Intel Xeon).", "r²SCAN+rVV10 relaxation, 5 runs (76 atoms): from 5 s (12 k-points, 2 steps) to 64 s (12 k-points, 16 steps) on 16 vCPUs, summing to 2.7 min.", "r²SCAN+rVV10 single point with band energies, 2 runs (76 atoms, 12 k-points): 9 s (bands at 18 k-points) and 16 s (bands at 61 k-points) on 16 vCPUs (AMD EPYC).", "Together these used 62 vCPU-minutes."]}}